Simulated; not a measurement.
{"formula": "Pd5In2Sn", "space_group": "I4/mmm", "property": "Bader charges", "method": {"name": "r²SCAN, with Bader's analysis of the density", "program": "our DFT code", "known_error": "In our tests on over 100 crystals, our DFT code's and VASP's mean charges of an element differed by 0.01 e in the median, and by about 0.3 e at most, in perchlorates, where our DFT code's match a calculation with all the electrons."}, "notes": ["Sites are numbered by element in the order of the structure's list, and are given only where an element's atoms differ by 0.05 e or more.", "A Bader charge is not an oxidation state: in a salt it's usually smaller, and in an alloy it also counts how the atoms share the space.", "Our own script averages the atoms' charges, and gives any maximum of the density on a bond between two like atoms of a non-metal or metalloid to those atoms.", "Electrons between the atoms, as in an electride, count as an atom's unless the density has a maximum there.", "The values leave out spin–orbit coupling."], "structure": {"cell": {"a": 4.615, "c": 12.628}, "sites": [["Pd", "2a", 0, 0, 0], ["Pd", "8g", 0, 0.5, 0.1249], ["In", "4e", 0, 0, 0.2403], ["Sn", "2b", 0, 0, 0.5]], "relaxed_in": "r²SCAN", "starting_structure": "a calculated one from the Alexandria database"}, "values": {"mean_charges_e": {"Pd": -0.41, "In": 0.7, "Sn": 0.66}, "charges_of_unlike_sites_e": {"Pd1": -0.21, "Pd2": -0.46}, "mean_basin_volumes_Å3": {"Pd": 17.2, "In": 15.6, "Sn": 17.1}}, "ground_state": {"method": "r²SCAN", "program": "our DFT code", "energy_above_hull_meV_per_atom": 68, "magnetic_order": "none"}, "run_times": {"this_property": ["Our DFT code, r²SCAN single point with Bader charges (8 atoms, 800 k-points): 22 s on 4 vCPUs (AMD EPYC)."]}}